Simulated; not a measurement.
{"formula": "AgCu2NiCl6", "space_group": "P-1", "property": "magnetic ground state among collinear orders", "method": {"name": "r²SCAN+U (U = 3 eV on Cu and 2.4 eV on Ni)", "program": "dft", "known_error": "On oxides and halides with a U in our tests, it told rightly whether a magnet has a net moment or is an antiferromagnet in 158 of 184, missed measured ordered moments by 0.3 μB on average, and gave an order to 10 of 11 that really have none. Its competing phases and elements may have used any of our builds. Put on one zero, their energies agreed within 0.13 meV per atom in nine of ten, but about one magnetic run in fifty ended in another state."}, "notes": ["The moments are spins alone, and a site's is that within a sphere whose radius is about 0.4 of its atom's shortest bond.", "The polarisation is averaged over about 0.1 eV.", "With a U, an order of the d orbitals can distort a crystal far more than it really does."], "caution": "Some of these results are doubtful; see the notes after them.", "structure": {"cell": {"a": 6.246, "b": 6.4, "c": 6.96, "alpha": 64.05, "beta": 63.87, "gamma": 61.37}, "sites": [["Ag", "1a", 0, 0, 0], ["Cu", "2i", 0.2202, 0.2331, 0.2972], ["Ni", "1h", 0.5, 0.5, 0.5], ["Cl", "2i", 0.114, 0.4164, 0.736], ["Cl", "2i", 0.2685, 0.8821, 0.2665], ["Cl", "2i", 0.4278, 0.7285, 0.7349]], "relaxed_in": "r²SCAN+U (U = 3 eV on Cu and 2.4 eV on Ni)", "starting_structure": "a calculated one from the Alexandria database"}, "values": {"magnetic_order": "ferrimagnetic", "kind_of_order_is_decided_in_this_method": true, "net_moment_μB_per_formula_unit": 1.0, "magnetisation_T": 0.056, "site_moments_μB": {"Ag": -0.07, "Cu": -0.26, "Ni": 1.66}, "spin_polarisation_at_fermi_level_percent": 100, "whole_band_gap_of_the_insulating_spin_eV": 2.42, "list_of_orders": [{"order": "parallel spins on Ni with Cu opposed", "energy_meV_per_magnetic_atom": 0}, {"order": "spins opposed in all of the Ni–Ni pairs at 6.25 Å, all at 6.40 Å and none at 6.96 Å", "energy_meV_per_magnetic_atom": 18.7}, {"order": "spins opposed in all of the Ni–Ni pairs at 6.25 Å, none at 6.40 Å and all at 6.96 Å", "energy_meV_per_magnetic_atom": 29}, {"order": "spins opposed in none of the Ni–Ni pairs at 6.25 Å, all at 6.40 Å and all at 6.96 Å", "energy_meV_per_magnetic_atom": 30}]}, "ground_state": {"method": "r²SCAN+U", "program": "dft", "energy_above_hull_meV_per_atom": 68}, "notes_on_the_results": {"notes": ["By their coarse meshes of k-points, the list's energies can be several meV off.", "The crystal's relaxation began in space group R-3 with 10 atoms in the primitive cell, and didn't keep that symmetry.", "This is the lowest state found from 14 collinear starts. The list's distances and energies, per Ni, are from rougher runs with fewer k-points, on the structure relaxed from parallel spins. With the two compared states relaxed and with the full k-points, the best other state whose large spins aren't parallel lies 10.4 meV per Ni higher. The list leaves out further states, from +36 up.", "The best other state, which lay at +18.7 meV per Ni in the rougher runs, has relaxed into a structure that differs from the ground state's by a strain of up to 1.7% and shifts of up to 0.07 Å. A start with parallel spins that is relaxed from there reaches no clearly lower form.", "The electrons with a U may settle in several states, and this is the lowest that a search found in this cell. The orbitals with a U have less symmetry than the starting structure, and the atoms were free to follow. A run that starts from free atoms' orbitals, with high parallel spins, ends instead in another metallic state. That lies 3 meV per atom above the lowest state that a search of the orbitals finds, with both on a starting guess that a learned potential had relaxed and DFT hadn't.", "It is a half-metal, with its gap in the minority spin.", "The crystal comes out as a metal with its U, which suits insulators: a U favours moments, and an order of charges or orbitals that would open a gap can be missed."]}}